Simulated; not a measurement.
{"formula": "MgPtAu2O4", "space_group": "P2/m", "property": "surface energy and band edges", "of": {"face": "(1 1 -1)", "termination": "2 O, with MgPtAu2 at 0.59 Å beneath it as cut"}, "method": {"name": "r²SCAN on a slab, with HSE06 for the band edges that are marked so", "program": "dft", "known_error": "In our tests on ten faces, ionisation energies were on average 0.4 eV off in HSE06 and 0.8 in r²SCAN, and up to 1.1 and 1.7 too low (MgO), and seven faces' affinities 0.3 and 0.4 eV off on average, and up to 0.9 and 1.2; the surface energy is untested."}, "notes": ["The band edges given are the crystal's own.", "The surface stress is rough: in our test on one face of a metal, it went from 0.8 to 1.9 N/m with the mesh and the thickness.", "The cut breaks 5.1 Mg–O (2.07 Å) and 5.1 Pt–O (2.03 Å) bonds per nm², for the two new faces together.", "The slab is bare and stoichiometric. A learned potential (PET-OMat) chose its cut and starting positions, from which r²SCAN relaxed it, with its middle held. A reconstruction may have been missed.", "The values leave out spin–orbit coupling."], "caution": "Some of these results are doubtful; see the notes after them.", "values": {"surface_energy_J_per_m2": 1.03, "ionisation_energy_eV": 5.18, "electron_affinity_eV": 5.08, "ionisation_energy_hse06_eV": 5.45, "electron_affinity_hse06_eV": 4.69, "work_function_eV": 5.52, "gap_at_face_eV": 0.0, "tensile_surface_stress_averaged_over_directions_N_per_m": 1.8, "outer_atoms_move_out_from_slab_middle_A": {"O": -0.05}}, "structure": {"cell": {"a": 5.358, "b": 3.121, "c": 6.373, "beta": 106.46}, "sites": [["Mg", "1a", 0, 0, 0], ["Pt", "1e", 0.5, 0.5, 0], ["Au", "1f", 0, 0.5, 0.5], ["Au", "1g", 0.5, 0, 0.5], ["O", "2m", 0.3981, 0, 0.1625], ["O", "2n", 0.115, 0.5, 0.8354]], "relaxed_in": "r²SCAN", "starting_structure": "a calculated one, made by putting other elements into a structure from the Materials Project or the Crystallography Open Database and relaxing it with the learned potential PET-OMat", "slab": {"atoms": 48, "thickness_A": 15.5, "surface_cell": {"a": 6.2, "b": 7.07, "gamma": 64.3}}}, "ground_state": {"method": "r²SCAN", "program": "dft", "energy_above_hull_meV_per_atom": 0, "magnetic_order": "none"}, "notes_on_the_results": {"notes": ["The face has states of its own at the Fermi level. Moments or a larger reconstruction could open a gap and lower the energy.", "In the slab's middle the Fermi level lies 0.3 eV under the crystal's gap. In a thick crystal, charge would pass between the face and the inside and bend the bands, so the ionisation energy and the affinity may be too low by about as much.", "HSE06 was run on a mesh that is coarse for a slab with no gap, so its band edges are less sure.", "The remaining notes are on the crystal's structure and ground state.", "In r²SCAN, a gap as narrow as this crystal's is often half the real one, or less."]}, "run_times": {"this_property": ["The learned potential PET-OMat, first guess at the structure, which DFT may not use (8 atoms): 7 s on 4 vCPUs (AMD EPYC).", "The learned potential PET-OMat, screening and relaxations of candidate slabs, 4 runs (at most 128 atoms): from 87 s (1 face) to 12 min (14 faces) on 16 vCPUs (AMD EPYC), summing to 18 min.", "r²SCAN relaxation in a fixed cell, 6 runs (cell with vacuum): from 28 s (32 atoms, 16 k-points, 6 steps) to 2.1 min (64 atoms, 48 k-points, 5 steps) on 16 vCPUs (AMD EPYC), summing to 6.5 min.", "r²SCAN single point, 16 runs: from 16 s (8 atoms, 1,872 k-points) to 3.1 min (64 atoms, 108 k-points, cell with vacuum) on 16 vCPUs (AMD EPYC), summing to 16 min.", "r²SCAN single point, 3 runs: from 14 s (8 atoms, 315 k-points) to 20 s (16 atoms, 162 k-points) on 4 vCPUs (AMD EPYC), summing to 48 s.", "HSE06 single point with band energies (8 atoms, 144 k-points, bands at 7 k-points): 21 s on 16 vCPUs (AMD EPYC).", "HSE06 single point (8 atoms, 144 k-points): 40 s on 16 vCPUs (AMD EPYC).", "r²SCAN single point with band energies, 2 runs (8 atoms, bands at 1 k-point): 10 s (144 k-points) and 10 s (180 k-points) on 4 vCPUs (AMD EPYC).", "HSE06 single point, 2 runs (cell with vacuum): 1.7 min (32 atoms, 12 k-points) and 3.3 min (48 atoms, 14 k-points) on 16 vCPUs (AMD EPYC).", "Together these used 13 vCPU-hours.", "These runs were for 4 cuts of its faces together."]}}